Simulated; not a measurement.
{"material": "amorphous SiO₂/largely crystalline HfO₂ with an oxide layer of 75% Sm and 25% Ti", "family": "dipole layers between amorphous silica and largely crystalline hafnia", "design": {"dopant": "Ti", "codopant": "Sm", "share": 75}, "added_cations_1e14_per_cm2": {"Sm": 5.44, "Ti": 1.81}, "method": "Learned potentials made this structure. NEP89 quenched the two films, and PET-MAD relaxed them, and then, with every mass set to 25 u, melted the middle of the stack at 5000 K, held it at 3200 K for 4.5 ps, cooled it to 1400 K in 9 ps and then to 100 K, and relaxed it. r²SCAN in our DFT code at 500 eV (PAW, Γ point, dipole correction) then relaxed it for up to 12 steps, towards 0.12 eV/Å. Atoms tagged 0 stayed where the potentials put them, and those tagged 2 moved as one body. The undoped stacks' and crystalline oxides' values were calculated beforehand in our DFT code, with the same PAW files. A threshold shift is the vacuum step of a blank, which is the same stack with a layer of HfO₂, less this stack's. The learned potential is poor for open 4f shells, so it melted Y in place of Sm, and only the DFT relaxation tells the two apart. There Sm is trivalent, with its 4f electrons held in the core, so their levels are left out of the gap.", "check_against_measurements": "This method missed its check: for six elements, differences between mean shifts were 0.32 V off, where 0.25 was allowed and predicting no change gives 0.44. That supports a large change's direction, and not its size. The other quantities are unchecked. No measured shift was compared for Sm. Measured with Ti alone, in other stacks: about +0.25 V for 1 nm of its oxide (Maeng et al., Applied Physics Letters 96, 082905, 2010).", "limits": "There is no silicon channel, gate metal or fixed charge, and the layer was put at the interface by hand. The potentials have no explicit long-range electrostatics. PET-MAD's energies favour large dipoles more than r²SCAN's do, so it probably exaggerates differences between layers. The slab's free faces can set its gap. The melt's height is fixed by an assumed volume for each oxide, which the added thickness mostly repeats.", "note": "This is one small glass. Its step scatters from glass to glass by 0.6 to 1.2 V, depending on the layer, so only the mean of many is a prediction. A state's shares are as our DFT code divides it among the atoms, and another division would give other shares.", "caution": "Some of these results are doubtful; see the notes after them.", "zero_of_the_shifts": "The blank only adds HfO₂ to HfO₂, which should shift nothing, yet its vacuum step lies 0.26 ± 0.05 V from that of the stack with no layer, for an unknown cause. So the zero of these shifts is unsure by about that much, and those from the blank were mostly more negative than the measured ones.", "threshold_shift_of_all_cells_V": {"mean": -0.375, "standard_error": 0.073, "cells": 128, "mean_from_the_stack_with_no_layer": -0.11}, "r2SCAN": {"vacuum_step_hafnia_less_silica_eV": -0.594, "slab_gap_eV": 3.478, "highest_filled_state_shares": {"O": 0.94, "Si": 0.0, "Hf": 0.04, "Sm": 0.02, "Ti": 0.0}, "lowest_empty_state_shares": {"O": 0.19, "Si": 0.0, "Hf": 0.03, "Sm": 0.01, "Ti": 0.76}, "threshold_shift_V": -0.795, "largest_force_left_eV_per_angstrom": 0.262, "dopants": {"Sm": {"effective_coordination_number": 5.66, "oxygen_bond_angstrom": 2.348, "share_of_its_oxygens_on_Si": 0.41, "share_of_its_oxygens_on_Hf": 0.59}, "Ti": {"effective_coordination_number": 4.63, "oxygen_bond_angstrom": 1.908, "share_of_its_oxygens_on_Si": 0.2, "share_of_its_oxygens_on_Hf": 0.6}}, "Si_O_Si_bridges": 43, "oxygens_on_one_Si": 10, "O_O_bonds": 0}, "structure_from_the_learned_potentials": {"cell_angstrom": [10.5, 10.5, 29.0], "elements": "O O O Si O O Si Si O O O O O O Si O O Si Si O O O Si O O Si Si Si Si O O O Si Si O O O O O O O O O Si O Si O O O O O O Si Si Si O Si O Si O Si O O Si O Si Si O O O O O O O Hf O O O Hf O O O Hf O O O O Hf Hf Hf O Hf Hf Hf O Hf Hf O Hf O Hf Hf O O O Hf Hf O O O O O Hf O O O Hf O O O Hf Hf O Hf O Hf Hf O O O O O O O O O Hf O O O O O O O Sm Sm Sm Ti O O Sm Sm Sm O O O O O O O O O O O Ti", "tags": "001010111011001110000110000011110101011110001100110011000111111100001100212122211211121222112121112111212212211112122212222121111112221122221212111111111111111111111", "positions_angstrom": [[1.993, 1.491, 8.808], [4.124, 2.274, 7.411], [2.385, 8.151, 12.208], [9.264, 4.665, 5.887], [8.83, 8.808, 9.872], [5.684, 2.677, 5.38], [4.982, 8.933, 9.142], [3.851, 4.166, 11.034], [8.209, 0.694, 10.437], [8.797, 4.752, 7.441], [10.396, 8.858, 12.531], [0.851, 5.663, 9.448], [2.145, 7.383, 7.871], [10.11, 0.345, 8.563], [5.905, 6.014, 9.505], [8.51, 10.454, 13.117], [3.598, 3.513, 9.588], [0.971, 0.713, 7.801], [4.201, 2.12, 5.805], [4.209, 0.537, 5.443], [8.827, 8.846, 5.896], [4.025, 3.327, 15.003], [8.715, 10.292, 9.175], [0.707, 1.694, 6.518], [6.186, 9.282, 5.876], [2.077, 8.446, 6.638], [9.853, 7.606, 6.206], [4.667, 9.713, 6.264], [5.105, 4.558, 15.157], [6.322, 9.187, 10.072], [8.406, 4.828, 12.313], [6.545, 4.85, 8.608], [0.854, 7.152, 8.836], [9.065, 3.703, 11.394], [7.365, 2.613, 7.51], [5.105, 5.267, 10.754], [4.688, 10.034, 7.852], [3.83, 9.082, 10.269], [0.417, 6.404, 11.925], [0.889, 8.197, 10.075], [4.136, 9.922, 12.913], [10.065, 7.369, 7.833], [2.804, 2.816, 5.232], [7.881, 3.848, 8.428], [6.425, 1.308, 12.45], [7.918, 1.026, 12.036], [1.689, 9.894, 7.243], [1.978, 3.761, 7.509], [0.164, 3.868, 11.201], [7.143, 6.702, 10.363], [3.549, 8.567, 5.963], [7.71, 10.076, 7.9], [3.861, 8.708, 11.874], [1.016, 5.214, 11.008], [2.926, 2.761, 8.378], [8.186, 3.61, 5.214], [1.425, 3.113, 6.124], [5.16, 7.292, 8.77], [8.975, 8.922, 13.289], [7.847, 8.138, 12.264], [7.534, 8.263, 10.645], [8.858, 2.358, 12.316], [4.339, 6.028, 15.086], [0.895, 7.936, 11.692], [9.304, 6.249, 5.47], [7.235, 2.443, 5.888], [7.643, 9.903, 6.289], [7.726, 0.898, 5.598], [8.444, 3.511, 9.886], [2.564, 5.078, 11.386], [0.268, 4.088, 5.553], [0.856, 7.983, 5.655], [8.181, 4.985, 23.734], [6.877, 8.364, 19.924], [1.637, 3.232, 23.358], [1.205, 2.879, 17.322], [8.178, 1.486, 23.73], [0.165, 10.233, 21.972], [9.552, 8.482, 22.259], [3.906, 1.475, 20.196], [2.549, 8.253, 15.282], [0.163, 3.234, 21.971], [5.448, 8.592, 18.412], [9.402, 8.506, 20.103], [9.302, 5.134, 20.154], [2.888, 10.24, 21.775], [7.037, 7.373, 17.553], [1.637, 10.233, 23.36], [1.638, 6.732, 23.354], [6.888, 6.733, 23.362], [1.706, 7.189, 17.798], [2.566, 3.12, 19.639], [4.303, 8.485, 22.256], [2.622, 10.412, 19.663], [2.932, 8.485, 23.726], [8.053, 10.109, 19.653], [8.13, 6.807, 19.513], [1.382, 10.124, 17.597], [6.884, 3.232, 23.358], [6.766, 7.078, 14.687], [8.099, 3.463, 19.689], [2.924, 10.043, 16.214], [0.488, 1.484, 23.786], [4.959, 7.605, 12.386], [2.932, 4.982, 23.724], [9.551, 1.483, 22.259], [10.142, 1.601, 17.73], [5.74, 8.487, 23.786], [5.413, 3.232, 21.968], [1.35, 1.481, 19.578], [8.895, 1.499, 19.984], [9.54, 7.005, 17.943], [1.996, 3.15, 15.507], [2.89, 6.735, 21.77], [6.862, 5.235, 19.506], [5.416, 6.735, 21.972], [4.299, 1.482, 22.258], [0.49, 4.986, 23.784], [9.35, 3.416, 18.178], [8.139, 10.233, 21.775], [6.886, 10.233, 23.358], [9.549, 4.984, 22.259], [8.182, 8.483, 23.732], [5.247, 4.605, 18.499], [0.49, 8.48, 23.785], [2.76, 6.687, 19.605], [0.245, 8.6, 18.431], [2.053, 5.203, 16.182], [3.886, 10.385, 18.063], [1.578, 8.577, 19.911], [4.033, 4.92, 20.176], [8.138, 6.733, 21.776], [0.166, 6.732, 21.964], [5.739, 4.983, 23.783], [6.427, 2.826, 18.813], [4.141, 6.363, 18.083], [4.302, 4.983, 22.254], [5.737, 1.482, 23.785], [2.884, 3.229, 21.771], [2.93, 1.485, 23.734], [1.607, 4.957, 19.398], [8.135, 3.237, 21.774], [4.125, 8.413, 19.985], [5.418, 10.234, 21.966], [8.888, 3.473, 14.634], [6.595, 5.997, 12.688], [4.582, 1.52, 13.521], [8.078, 7.039, 15.947], [9.366, 10.14, 18.125], [0.461, 3.58, 14.448], [0.271, 5.113, 17.622], [5.035, 8.451, 14.542], [5.306, 1.492, 17.49], [9.222, 1.84, 16.057], [5.815, 4.357, 16.596], [4.132, 3.111, 12.146], [3.836, 3.133, 18.098], [4.496, 8.363, 16.642], [6.495, 10.36, 18.385], [8.857, 5.429, 15.818], [6.259, 4.33, 14.043], [2.352, 1.159, 15.204], [8.984, 8.339, 14.789], [4.865, 0.272, 15.52], [3.045, 6.768, 16.342]]}, "structure_after_r2SCAN": {"cell_angstrom": [10.5, 10.5, 29.0], "elements": "O O O Si O O Si Si O O O O O O Si O O Si Si O O O Si O O Si Si Si Si O O O Si Si O O O O O O O O O Si O Si O O O O O O Si Si Si O Si O Si O Si O O Si O Si Si O O O O O O O Hf O O O Hf O O O Hf O O O O Hf Hf Hf O Hf Hf Hf O Hf Hf O Hf O Hf Hf O O O Hf Hf O O O O O Hf O O O Hf O O O Hf Hf O Hf O Hf Hf O O O O O O O O O Hf O O O O O O O Sm Sm Sm Ti O O Sm Sm Sm O O O O O O O O O O O Ti", "tags": "001010111011001110000110000011110101011110001100110011000111111100001100212122211211121222112121112111212212211112122212222121111112221122221212111111111111111111111", "positions_angstrom": [[1.993, 1.491, 8.808], [4.124, 2.274, 7.411], [2.319, 8.203, 12.124], [9.264, 4.665, 5.887], [8.794, 8.816, 9.849], [5.684, 2.677, 5.38], [5.011, 8.96, 9.069], [3.877, 4.445, 10.878], [8.207, 0.742, 10.366], [8.797, 4.752, 7.441], [10.328, 8.963, 12.453], [0.869, 5.673, 9.468], [2.145, 7.383, 7.871], [10.11, 0.345, 8.563], [5.916, 6.164, 9.237], [8.349, 10.524, 13.028], [3.546, 3.38, 9.706], [0.971, 0.713, 7.801], [4.201, 2.12, 5.805], [4.209, 0.537, 5.443], [8.827, 8.846, 5.896], [3.979, 3.496, 14.882], [8.715, 10.294, 9.16], [0.707, 1.694, 6.518], [6.186, 9.282, 5.876], [2.077, 8.446, 6.638], [9.853, 7.606, 6.206], [4.667, 9.713, 6.264], [5.093, 4.685, 15.096], [6.272, 9.237, 10.09], [8.313, 4.904, 12.198], [6.552, 4.857, 8.559], [0.854, 7.152, 8.836], [9.016, 3.756, 11.364], [7.365, 2.613, 7.51], [4.726, 5.708, 10.239], [4.688, 10.034, 7.852], [3.769, 8.952, 10.093], [0.361, 6.463, 11.921], [0.824, 8.227, 10.037], [4.017, 10.111, 12.598], [10.065, 7.369, 7.833], [2.804, 2.816, 5.232], [7.881, 3.848, 8.428], [6.322, 1.406, 12.203], [7.841, 1.106, 11.926], [1.689, 9.894, 7.243], [1.978, 3.761, 7.509], [0.12, 3.894, 11.224], [7.086, 6.742, 10.252], [3.549, 8.567, 5.963], [7.71, 10.076, 7.9], [3.767, 8.777, 11.726], [0.952, 5.245, 11.04], [2.926, 2.761, 8.378], [8.186, 3.61, 5.214], [1.425, 3.113, 6.124], [5.366, 7.465, 8.418], [8.894, 9.019, 13.19], [7.797, 8.181, 12.21], [7.486, 8.284, 10.612], [8.78, 2.412, 12.263], [4.38, 6.15, 14.906], [0.822, 7.998, 11.652], [9.304, 6.249, 5.47], [7.235, 2.443, 5.888], [7.643, 9.903, 6.289], [7.726, 0.898, 5.598], [8.457, 3.506, 9.854], [2.478, 4.997, 11.452], [0.268, 4.088, 5.553], [0.856, 7.983, 5.655], [7.954, 5.376, 23.446], [6.679, 8.781, 19.666], [1.41, 3.623, 23.07], [1.032, 3.208, 17.243], [7.952, 1.876, 23.442], [-0.061, 10.624, 21.685], [9.325, 8.873, 21.971], [3.66, 1.841, 19.894], [2.462, 8.466, 15.015], [-0.063, 3.625, 21.683], [5.319, 9.034, 18.15], [9.206, 8.854, 19.828], [9.106, 5.528, 19.846], [2.662, 10.631, 21.487], [6.846, 7.704, 17.334], [1.411, 10.624, 23.072], [1.411, 7.122, 23.066], [6.662, 7.123, 23.074], [1.546, 7.48, 17.511], [2.29, 3.401, 19.338], [4.077, 8.876, 21.968], [2.509, 10.692, 19.349], [2.705, 8.876, 23.438], [7.906, 10.478, 19.379], [7.925, 7.196, 19.245], [1.387, 10.316, 17.361], [6.658, 3.623, 23.071], [6.768, 7.144, 14.505], [7.875, 3.868, 19.426], [2.86, 10.251, 15.952], [0.262, 1.875, 23.498], [4.884, 7.735, 12.281], [2.705, 5.373, 23.436], [9.325, 1.874, 21.971], [9.927, 1.969, 17.658], [5.514, 8.878, 23.499], [5.187, 3.623, 21.68], [1.128, 1.714, 19.306], [8.743, 1.895, 19.669], [9.329, 7.402, 17.654], [1.934, 3.395, 15.459], [2.663, 7.125, 21.482], [6.659, 5.626, 19.268], [5.189, 7.126, 21.684], [4.072, 1.873, 21.971], [0.264, 5.377, 23.496], [9.038, 3.775, 17.846], [7.913, 10.624, 21.487], [6.66, 10.624, 23.07], [9.323, 5.374, 21.971], [7.955, 8.874, 23.444], [5.025, 4.937, 18.366], [0.264, 8.871, 23.497], [2.555, 7.016, 19.322], [0.106, 8.92, 18.165], [2.002, 5.46, 15.925], [3.839, 10.739, 17.749], [1.382, 8.874, 19.672], [3.812, 5.312, 19.931], [7.911, 7.124, 21.488], [-0.061, 7.123, 21.677], [5.513, 5.374, 23.495], [6.144, 3.16, 18.78], [3.965, 6.656, 17.799], [4.076, 5.374, 21.966], [5.511, 1.873, 23.497], [2.658, 3.62, 21.483], [2.704, 1.876, 23.446], [1.42, 5.302, 19.193], [7.909, 3.628, 21.486], [3.919, 8.839, 19.663], [5.191, 10.625, 21.678], [8.748, 3.646, 14.563], [6.287, 5.855, 12.547], [4.448, 1.772, 13.256], [7.998, 7.253, 15.81], [9.299, 10.49, 17.925], [0.436, 3.763, 14.358], [0.092, 5.476, 17.328], [5.237, 8.818, 14.312], [5.215, 1.96, 17.106], [9.078, 1.961, 15.933], [5.738, 4.452, 16.547], [4.75, 3.893, 12.072], [3.579, 3.502, 17.81], [4.387, 8.662, 16.364], [6.431, 10.745, 18.04], [8.82, 5.673, 15.676], [6.355, 4.311, 14.145], [2.333, 1.422, 15.018], [8.925, 8.548, 14.719], [4.866, 0.518, 15.148], [2.995, 7.008, 16.06]]}, "notes_on_the_results": {"known_limit": "Where our DFT code holds a lanthanide's 4f shell in the core, it uses pslibrary's PAW files with an added f projector. That projector was set by agreement with VASP, so a repeat in VASP isn't wholly independent. "}, "run_times": ["melt and quench of 2 cells with the learned potential PET-MAD, 64 runs (165 atoms): 2,816 to 5,030 s each on 4 vCPUs (AMD EPYC, Intel Xeon).", "r²SCAN relaxation in our DFT code, 128 runs (165 atoms): 167 to 1,316 s each on 16 vCPUs (AMD EPYC, Intel Xeon).", "HSE06 single point in our DFT code, 4 runs (165 atoms): 504 to 948 s each on 16 vCPUs (AMD EPYC, Intel Xeon)."]}